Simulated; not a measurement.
{"formula": "K3Sc2NpS6", "space_group": "C2/m", "property": "electric field gradients and quadrupole couplings", "method": {"name": "r²SCAN", "program": "dft", "known_error": "In our tests on 74 crystals, none a known magnet or with a U, 83 quadrupole couplings lay typically 10% from the measured ones, but small ones can be far off, and in four salts with nearly degenerate d orbitals Fe's Mössbauer splittings were mostly 1.6 to 3 times too large."}, "notes": ["The gradients are for atoms at rest. Vzz is the tensor's principal value of largest size. A coupling is the size of eQVzz/h, for the isotope's tabulated quadrupole moment Q (Stone, IAEA, INDC(NDS)-0833, 2021). A site's number counts its element's sites in the structure's order.", "Spin–orbit coupling is left out, which can move the gradients at and beside Np. In our tests it moved some heavy elements' by next to nothing, and Bi's in Bi₂Se₃ by over half.", "The gradients are those of the magnetic state, whose order, uneven filling of the orbitals or slight distortion can give a site a gradient or an asymmetry that the structure's symmetry forbids. Where it makes a site's atoms differ, the largest is given. An NQR line leaves out the hyperfine field of that order, which would split it.", "The remaining notes are on the crystal's structure and ground state.", "A partly filled 5f shell has several states in r²SCAN, and a calculation can end in one that is up to 0.1 eV per atom above the lowest, with another gap and another ranking of the magnetic orders.", "The ground state's moments on neptunium are the spins alone, without the orbital moments that spin–orbit coupling brings. The real moments on neptunium, and their order, may be quite different, or they may vanish.", "r²SCAN puts the filled 5f levels of neptunium too high and the empty ones too low, so the real gap may be much wider than r²SCAN's.", "r²SCAN can choose the wrong magnetic order, or give one to a crystal that really has none."], "structure": {"cell": {"a": 6.838, "b": 11.819, "c": 7.636, "beta": 107.28}, "sites": [["K", "2a", 0, 0, 0], ["K", "4g", 0, 0.3358, 0], ["Sc", "4h", 0, 0.1662, 0.5], ["Np", "2d", 0, 0.5, 0.5], ["S", "4i", 0.214, 0, 0.6966], ["S", "8j", 0.2426, 0.3244, 0.6972]], "relaxed_in": "r²SCAN", "starting_structure": "a calculated one from the Alexandria database"}, "values": {"sites": {"K1": {"Vzz_1e21_V_per_m2": -2.55, "asymmetry": 0.02, "isotope": "39K", "quadrupole_coupling_size_MHz": 3.72, "highest_NQR_line_MHz": 1.86}, "K2": {"Vzz_1e21_V_per_m2": -2.34, "asymmetry": 0.07, "isotope": "39K", "quadrupole_coupling_size_MHz": 3.41, "highest_NQR_line_MHz": 1.71}, "Sc": {"Vzz_1e21_V_per_m2": 0.5, "asymmetry": 0.39, "Vzz_axis": "at 53° to its shortest bond (to S)", "isotope": "45Sc", "quadrupole_coupling_size_MHz": 2.64, "highest_NQR_line_MHz": 0.556}, "Np": {"Vzz_1e21_V_per_m2": null}, "S1": {"Vzz_1e21_V_per_m2": -1.77, "asymmetry": 0.28, "isotope": "33S", "quadrupole_coupling_size_MHz": 2.96, "highest_NQR_line_MHz": 1.5}, "S2": {"Vzz_1e21_V_per_m2": -1.89, "asymmetry": 0.4, "isotope": "33S", "quadrupole_coupling_size_MHz": 3.17, "highest_NQR_line_MHz": 1.63}}}, "ground_state": {"method": "r²SCAN", "program": "dft", "energy_above_hull_meV_per_atom": 15, "magnetic_order": "antiferromagnetic"}, "notes_on_the_results": {"notes": ["In 10²¹ V/m², Vzz comes out as +18.6 (asymmetry 0.37) at Np. That isn't given as a value, since the f shell may be partly filled, and this calculation can't be relied on for which of its orbitals are filled."]}, "run_times": {"this_property": ["r²SCAN single point with electric field gradients (24 atoms, 90 k-points, spin-polarised): 2.7 min on 16 vCPUs (Intel Xeon)."]}}